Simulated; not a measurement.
{"formula": "Sr3Cu6P5", "space_group": "Pmmn", "property": "Bader charges", "method": {"name": "r²SCAN, with Bader's analysis of the density", "program": "our DFT code", "known_error": "In our tests on over 100 crystals, our DFT code's and VASP's mean charges of an element differed by 0.01 e in the median, and by about 0.3 e at most, in perchlorates, where our DFT code's match a calculation with all the electrons."}, "notes": ["Sites are numbered by element in the order of the structure's list, and are given only where an element's atoms differ by 0.05 e or more.", "A Bader charge is not an oxidation state: in a salt it's usually smaller, and in an alloy it also counts how the atoms share the space.", "Our own script averages the atoms' charges, and gives any maximum of the density on a bond between two like atoms of a non-metal or metalloid to those atoms.", "Electrons between the atoms, as in an electride, count as an atom's unless the density has a maximum there."], "structure": {"origin_choice": 2, "cell": {"a": 3.957, "b": 12.077, "c": 10.127}, "sites": [["Sr", "2a", 0.25, 0.25, 0.2454], ["Sr", "4e", 0.25, 0.5939, 0.2524], ["Cu", "2b", 0.25, 0.75, 0.5043], ["Cu", "2b", 0.25, 0.75, 0.9871], ["Cu", "4e", 0.25, 0.0778, 0.0074], ["Cu", "4e", 0.25, 0.5657, 0.6107], ["P", "2a", 0.25, 0.25, 0.8923], ["P", "4e", 0.25, 0.1163, 0.506], ["P", "4e", 0.25, 0.5779, 0.8569]], "relaxed_in": "r²SCAN", "starting_structure": "a calculated one from the Alexandria database"}, "values": {"mean_charges_e": {"Sr": 1.39, "Cu": 0.15, "P": -1.02}, "charges_of_unlike_sites_e": {"Cu1": 0.11, "Cu2": 0.19, "Cu3": 0.21, "Cu4": 0.1, "P1": -1.15, "P2": -0.88, "P3": -1.08}, "mean_basin_volumes_Å3": {"Sr": 17.2, "Cu": 13.4, "P": 22.0}}, "ground_state": {"method": "r²SCAN", "program": "our DFT code", "energy_above_hull_meV_per_atom": 51, "magnetic_order": "none"}, "run_times": {"this_property": ["Our DFT code, r²SCAN single point with Bader charges (28 atoms, 192 k-points): 24 s on 16 vCPUs (AMD EPYC)."]}}